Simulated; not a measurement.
{"formula": "WB2", "space_group": "P6_3/mmc", "property": "electron–phonon coupling and superconductivity", "method": {"name": "Harmonic phonons and their coupling to the electrons by linear response in PBEsol, with spin–orbit coupling, and then the isotropic Eliashberg equations, with an assumed μ* of 0.13, the conventional value (arXiv:cond-mat/9604124), which we take at the phonons' root mean square energy", "program": "dft", "known_error": "In our tests on 11 heavy superconductors it gave 0.4 to 3.4 times the measured transition temperatures, and typically 0.8 times."}, "notes": ["The mesh of phonons stands for a supercell 12 Å wide. The electrons' smearing of 0.4 eV, with which the phonons were calculated, can hide a weak charge-density wave. For the sums over the Fermi surface, the phonons and their coupling were interpolated onto a much denser mesh.", "A transition temperature of zero means that none was found down to 0.1 K.", "Our own script gets the gap at 0 K, which is Δ and not 2Δ, from the isotropic transition by Mitrović's fit, the coherence length from that gap, and the penetration depth from λ and the plasma energy, as means over directions for a crystal without defects.", "It's in PBEsol since the DFT code's linear response in r²SCAN doesn't take spin–orbit coupling.", "The remaining notes are on the crystal's structure and ground state.", "A real form can lie above another if it is made at high pressure or temperature. DFT can also misrank two forms, as r²SCAN puts rutile above anatase, and hcp Co above bcc."], "caution": "Some of these results are doubtful; see the notes after them.", "values": {"electron_phonon_coupling_lambda": 0.36, "lambda_by_the_element_that_moves": {"W": 0.24, "B": 0.12}, "three_lowest_branches_share_of_lambda_percent": 24, "most_strongly_coupled_share_of_the_zone_that_gives_half_of_lambda_percent": 45, "superconducting_temperature_K": 0.22, "superconducting_temperature_at_other_mu_star_K": {"0.10": 0.64, "0.16": 0}, "superconducting_temperature_anisotropic_K": 0.32, "superconducting_temperature_by_mcmillans_formula_K": 0.26, "superconducting_temperature_by_allen_and_dynes_formula_K": 0.27, "superconducting_gap_meV": 0.034, "london_penetration_depth_nm": 42, "coherence_length_nm": 2900, "sommerfeld_coefficient_with_phonon_enhancement_mJ_per_K2_per_mol_of_formula_units": 2.4, "states_of_both_spins_at_fermi_level_per_eV_per_atom": 0.25, "plasma_energy_eV": 5.5, "root_mean_square_fermi_speed_1e6_m_per_s": 0.64, "coupling_weighted_logarithmic_mean_phonon_energy_meV": 30, "coupling_weighted_root_mean_square_phonon_energy_meV": 47, "lambda_times_mean_square_phonon_energy_meV2": 800, "phonon_energy_below_which_half_of_lambda_lies_meV": 21, "highest_phonon_energy_meV": 120}, "structure": {"cell": {"a": 3.01, "c": 13.971}, "sites": [["W", "4f", "1/3", "2/3", 0.6354], ["B", "2b", 0, 0, 0.25], ["B", "2c", "1/3", "2/3", 0.25], ["B", "4f", "1/3", "2/3", 0.0232]], "relaxed_in": "r²SCAN", "starting_structure": "a measured one from the Crystallography Open Database"}, "ground_state": {"method": "r²SCAN", "program": "dft", "energy_above_hull_meV_per_atom": 34, "magnetic_order": "none"}, "notes_on_the_results": {"notes": ["The values aren't for the structure given, but for the one to which it relaxes again in PBEsol without spin–orbit coupling, where its volume is 0.8% smaller.", "The anisotropic transition temperature is from equations that let the gap vary over the Fermi surface, and follow the density of states away from the Fermi level. At a quarter of that temperature, the middle 90% of the states at the Fermi level have gaps of 0.026 to 0.060 meV, a spread of 77% of their mean. With a transition under 1 K, that spread is unsure, and isn't among the values.", "With an eighth of the points on the mesh for the Fermi surface, λ comes out 2% lower, and the transition within 0.1 K. The full mesh's density of states is within 3% of the converged one. The phonons' own mesh wasn't refined. At q = (0, 0, 0.5) and q = (0.5, 0, 0.5) in the reciprocal axes of the cell that is given, where a distortion would double the primitive cell, the phonons are merely interpolated, so an instability there could be missed.", "The remaining notes are on the crystal's structure and ground state.", "The crystal lies 34 meV per atom above another structure of this formula, one from our own calculations in space group P6_3/mmc too but with its atoms arranged differently."]}, "run_times": {"this_property": ["PBEsol single point, 2 runs (12 atoms): 7 s (128 k-points) and 11 s (1,024 k-points) on 4 vCPUs (AMD EPYC).", "PBEsol relaxation (12 atoms, 432 k-points, 8 steps): 13 s on 4 vCPUs (AMD EPYC).", "PBEsol+SOC DFPT electron–phonon coupling with its ground state, Boltzmann resistivity and Eliashberg equations (12 atoms, 432 k-points, 16-point q-mesh, 8,192-point fine k- and q-mesh): 8.4 h on 60 vCPUs (Intel Xeon).", "Together these used 507 vCPU-hours."]}}